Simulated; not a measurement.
{"formula": "KNaTe", "space_group": "Pnma", "property": "point defect", "of": {"defect": "Mg on Na's site"}, "method": {"name": "r²SCAN+rVV10 supercell at one k-point, searched from several starting structures in PBEsol, corrected for its size, and set against HSE06's band edges", "program": "VASP 6.6.1, with our DFT code for the band edges and the permittivity, and pydefect 0.10.1 for the correction", "known_error": "Twenty donors' levels were 0.15 eV from measured ones on average, but the seven deeper than 0.1 eV were 0.4 off and the worst 1.4; formation energies were 0.5 eV off for Schottky and Frenkel pairs, nearly all in halides, and a like calculation of neutral oxygen vacancies was 0.8 eV off."}, "notes": ["Places off the site weren't searched at a charge of +1, and so small an ion may lie lower at one. Only the nearest neighbours are listed, so longer bonds may be left out. HSE06 often makes so wide a gap too narrow, by a few tenths of an eV or, in the widest, by over 2 eV, so levels may lie further from one edge or both than is given, and one just inside the true gap may be missed. The edges' error also passes into the formation energies of charged states, and of those with a shallow or localised carrier.", "The remaining notes are on the crystal's structure and ground state.", "The gap in r²SCAN+rVV10 is typically 20 to 30% too narrow, by our tests.", "With spin–orbit coupling a gap in r²SCAN+rVV10 is usually too narrow, so it needn't be nearer the real one than the gap without."], "caution": "Some of these results are doubtful; see the notes after them.", "structure": {"cell": {"a": 8.491, "b": 5.106, "c": 9.186}, "sites": [["K", "4c", 0.0113, 0.25, 0.1892], ["Na", "4c", 0.1473, 0.25, 0.5747], ["Te", "4c", 0.2767, 0.25, 0.8952]], "relaxed_in": "r²SCAN+rVV10", "starting_structure": "a measured one from the Crystallography Open Database"}, "values": {"host_band_gap_eV": 2.89, "stable_charges": [1, 0], "further_charges_may_be_stable": true, "transition_levels": [{"charges": "+1/0", "above_valence_band_eV": null, "below_conduction_band_eV": null}], "formation_energy_with_fermi_level_at_valence_band_top_eV": {"+1": -1.67, "0": null, "-1": 4.57}, "formation_energy_with_fermi_level_in_mid_gap_eV": -0.22, "growth_for_these_energies": {"favours_the_defect": "most", "chemical_potentials_from_elements_at_0_K_eV": {"Mg": 0.0, "Na": -0.54}, "in_equilibrium_with": ["elemental Mg", "solid K₂MgTe₂ (structure by analogy)"]}, "unpaired_electrons": {"+1": 0, "0": 1}}, "ground_state": {"method": "r²SCAN+rVV10", "program": "our DFT code", "energy_above_hull_meV_per_atom": 0, "magnetic_order": "none"}, "notes_on_the_results": {"notes": ["Charges from +1 to −1 were calculated, in a supercell of 48 atoms whose images lie 12.5 Å apart. There, at one k-point, VASP relaxed nine defect structures with PBEsol, and then, with r²SCAN+rVV10, the best at each charge that the defect held. A relaxation stops, often at its first step in the second functional, once it is predicted to gain under 4 meV more in the first or 8 meV in the second, and that gain is counted. One that runs out of steps may have up to 50 meV left. The size correction (after Kumagai and Oba) uses a static permittivity of 7.4 to 8.1 by axis.", "Aligned by the mean electrostatic potential, HSE06's valence-band top lies 0.27 eV below r²SCAN+rVV10's, and its conduction-band bottom 0.04 eV below r²SCAN+rVV10's, whose gap is 2.66 eV with the supercell's settings. These values leave out spin–orbit coupling, which narrows the ground state's gap by 0.20 eV. Unless it is said below, a deep level stays put while those edges move, so its depth changes by that edge's shift.", "It isn't known whether the defect can turn negative.", "At a charge of +1, it has 4 Te at 2.87 to 2.90 Å and 3 K at 3.67 to 3.80 Å, where Na had 4 Te at 3.11 to 3.16 Å and 3 K at 3.61 to 3.72 Å. At a charge of 0 the defect has the localised electron. 26% of its orbital is on one Mg, with 46% in all on four Te nearby. The Mg's 4 bonds to Te, of 2.87 to 2.90 Å, lengthen by between 0.21 and 0.35 Å.", "At a charge of −1 it or the atoms near it can rearrange, but the best such structure that was found misses being stable by 0.73 eV where it comes nearest: it has 4 Te at 3.30 to 3.57 Å, 6 K at 3.59 to 3.73 Å and 2 Na at 3.93 to 3.98 Å, where Na had 4 Te at 3.11 to 3.16 Å, 3 K at 3.61 to 3.72 Å and 2 Na at 3.83 Å.", "The following capture's numbers are only for information, and aren't settled, since the energy of one of its two charges isn't. At a charge of 0 the defect can capture a hole from the valence-band top, which frees 2.61 eV. The atoms then move, by 7.5 amu^½ Å in mass-weighted distance, and give 0.99 eV to phonons, so the emission peaks at 1.63 eV. Of that relaxation, 0.21 eV is the correction for the cell's size, mostly for the ions' polarisation beyond it. The motion and its forces are only those within the cell. By the forces that set off that motion, the phonons' mean energy is 13 meV, and so the Huang–Rhys factor is 75. That makes the band 0.27 eV wide at half its height in the cold, and 0.54 eV at 300 K. The two states' parabolas cross 0.67 eV up, which is the classical barrier to capture without light. Any error in HSE06's gap passes into these energies.", "At a charge of 0 the electron is loosely trapped. In our tests such ones came out up to 1.1 eV deeper than in HSE06, so that charge's energy and levels aren't settled.", "These numbers aren't settled, and are only for information. With the Fermi level at the valence-band top, the formation energy came out at 0.94 eV at a charge of 0. A localised carrier's energy is from an orbital of the distorted cell without it, and moves with its band edge from r²SCAN to HSE06. Counted from the valence-band top, the runs put the level (+1/0) at 2.61 eV.", "With the Fermi level less than 1.67 eV above the valence-band top its energy is below zero, so it would form until it had pushed the Fermi level back.", "The remaining notes are on the crystal's structure and ground state.", "An estimate puts this formula's other structure higher. It rests on a stored DFT result in our DFT code's r²SCAN, shifted by a fit to the scale of our DFT code's r²SCAN+rVV10. Only the shift depends on a structure that a learned potential relaxed."]}, "run_times": {"this_property": ["Our DFT code, r²SCAN single point, 2 runs (12 atoms): 6 s (24 k-points) and 15 s (90 k-points) on 4 vCPUs (Intel Xeon).", "Our DFT code, r²SCAN single point with band energies (12 atoms, 24 k-points, bands at 54 k-points): 7 s on 16 vCPUs (Intel Xeon).", "Our DFT code, r²SCAN single point with band energies, 2 runs (12 atoms, bands at 4 k-points): 9 s (24 k-points) and 12 s (54 k-points) on 4 vCPUs (Intel Xeon).", "Our DFT code, HSE06 single point (12 atoms, 45 k-points): 58 s on 16 vCPUs (Intel Xeon).", "Our DFT code, r²SCAN DFPT Γ-point phonons, permittivity and Born charges with their ground state (12 atoms, 54 k-points, 360-point k-mesh for the field's response in a reduced basis): 7.0 min on 16 vCPUs (Intel Xeon).", "pydefect, finite-size charge corrections, 12 runs: 2 to 3 s each on 4 vCPUs (AMD EPYC), summing to 27 s.", "Its runs, timed or not, include those on the perfect crystal, and any on an element, but not those behind its hull of competing phases."]}}